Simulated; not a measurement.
{"formula": "BaRhSn", "space_group": "P2_1/c", "property": "relaxed structure and formation energy", "method": {"name": "r²SCAN", "program": "dft", "known_error": "On alloys and other crystals with few anions or none in our tests, it missed measured formation enthalpies by 0.05 eV per atom and volumes by 1.5% on average. Its competing phases and elements may have used any of our builds. Put on one zero, their energies agreed within 0.13 meV per atom in nine of ten, but about one magnetic run in fifty ended in another state."}, "notes": ["A learned potential took the relaxation's first steps, and DFT finished it. No distortion of lower symmetry was looked for, except any that an order of spins or orbitals brings, so the crystal may be unstable against one.", "The values with spin–orbit coupling rest on a further run, with no atom moved. All the others leave it out.", "The hull is built from a list of measured and predicted phases of these elements, in the same method. Most of those were relaxed by a learned potential and then loosely by DFT, which in a few left the potential's cell as it was.", "In our tests the cohesive energies of 22 transition metals missed by 0.4 eV per atom on average, and a compound carries its elements' errors in proportion.", "The states at the Fermi level are averaged over about 0.1 eV.", "The formation energy is relative to bcc Ba, fcc Rh and grey Sn.", "Our list of phases has no other structure of this formula, so none was compared.", "r²SCAN puts grey tin, the reference for Sn, about 0.1 eV per atom too far below white tin, the metal (against the real difference in Mehl et al., arXiv:2010.07168). So a metal's formation energy can be about 0.1 eV too high for each Sn atom, as our fit to measured intermetallics also finds, with a wide scatter. That changes its energy above the hull only where elemental Sn is a competing phase."], "values": {"formation_energy_eV_per_atom": -0.675, "energy_above_hull_meV_per_atom": 0, "cohesive_energy_eV_per_atom": 4.25, "band_gap_eV": 0.0, "states_at_fermi_level_per_eV_per_atom": 0.51, "unenhanced_sommerfeld_coefficient_mJ_per_K2_per_mol_of_atoms": 1.21, "density_g_per_cm3": 6.78, "volume_Å3_per_atom": 29.31, "magnetic_order": "none", "formation_energy_with_spin_orbit_eV_per_atom": -0.675, "band_gap_with_spin_orbit_eV": 0.0, "states_at_fermi_level_with_spin_orbit_per_eV_per_atom": 0.51, "dimensions_of_bonding": 3, "is_polar": false, "nearest_neighbours_Å": {"Rh–Sn": 2.57, "Ba–Rh": 3.04}, "neighbours": {"Ba": "4 Rh at 3.04 to 3.80 Å and 7 Sn at 3.72 to 3.85 Å", "Rh": "3 Sn (1 at 2.57, 1 at 2.60 and 1 at 2.61 Å), 1 Rh at 2.95 Å and 4 Ba at 3.04 to 3.80 Å", "Sn": "3 Rh (1 at 2.57, 1 at 2.60 and 1 at 2.61 Å) and 7 Ba at 3.72 to 3.85 Å"}, "shortest_distances_of_other_pairs_Å": {"Sn–Sn": 3.94, "Ba–Ba": 3.99}, "lowest_mixture_of_other_formulas": [{"formula": "BaRh3Sn2", "space_group": "P6/mmm", "share_of_atoms": 0.667, "formation_energy_eV_per_atom": -0.59, "structure_is_from": "Alexandria"}, {"formula": "Ba2Sn", "space_group": "Pnma", "share_of_atoms": 0.333, "formation_energy_eV_per_atom": -0.769, "structure_is_from": "the Materials Project"}], "energy_above_that_mixture_meV_per_atom": -26}, "structure": {"cell": {"a": 6.767, "b": 7.179, "c": 8.655, "beta": 123.21}, "sites": [["Ba", "4e", 0.2026, 0.1395, 0.4153], ["Rh", "4e", 0.3779, 0.6126, 0.3297], ["Sn", "4e", 0.2983, 0.6343, 0.5916]], "relaxed_in": "r²SCAN", "before_relaxation": {"source": "a calculated one from the Open Quantum Materials Database", "space_group": "P2_1/c", "cell": {"a": 6.846, "b": 7.211, "c": 8.633, "beta": 122.89}, "sites": [["Ba", "4e", 0.2037, 0.1398, 0.4158], ["Rh", "4e", 0.3723, 0.6052, 0.3241], ["Sn", "4e", 0.2945, 0.6351, 0.5898]]}}, "notes_on_the_results": {"notes": ["The relaxed crystal is itself among the listed phases, one from OQMD.", "No lower state came from starting with parallel or opposed spins."]}, "run_times": {"relaxation_and_ground_state": ["The learned potential PET-MAD, first guess at the structure, which DFT may not use (12 atoms): 12 s on 4 vCPUs (AMD EPYC).", "r²SCAN single point, 11 runs: from 13 s (12 atoms, 96 k-points, light settings) to 1.7 min (12 atoms, 96 k-points, spin-polarised, light settings) on 4 vCPUs, summing to 8.6 min.", "r²SCAN relaxation (12 atoms, 120 k-points, 6 steps): 42 s on 4 vCPUs (AMD EPYC 9R45).", "r²SCAN single point with band energies (12 atoms, 126 k-points, bands at 220 k-points): 2.6 min on 4 vCPUs (Intel Xeon Platinum 8488C).", "r²SCAN single point with density of states (12 atoms, 60 k-points, 480-point k-mesh for the density of states): 75 s on 4 vCPUs (Intel Xeon Platinum 8488C).", "r²SCAN+SOC single point with density of states (12 atoms, 60 k-points, 480-point k-mesh for the density of states): 54 s on 16 vCPUs (AMD EPYC).", "Together these used 68 vCPU-minutes."]}}